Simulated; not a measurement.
{"formula": "ZrNI", "space_group": "Pmmn", "property": "electronic permittivity and Born charges", "method": {"name": "HSE06 perturbation theory, with the ions held, on the structure from r²SCAN+rVV10", "program": "dft", "known_error": "In our tests of HSE06 on 19 crystals without moments, the electronic permittivity was typically 2% from the measured one, and at worst 35% too low."}, "notes": ["The indices and the reflectance, at normal incidence, hold well below the gap and above the vibrations, and the polarisability is by Clausius and Mossotti's relation. A single permittivity is a mean over directions, and the single index and the reflectance follow from the mean electronic permittivity. The principal indices are listed lowest first, and the birefringence is their spread.", "Tensors have x along a and y in the plane of a and b, and a Born tensor is that of the atom at its site's listed position, with a row for each direction of the field.", "The structure's stability wasn't tested in HSE06.", "The values leave out spin–orbit coupling.", "The remaining notes are on the crystal's structure and ground state.", "The gap in r²SCAN+rVV10 is typically 20 to 30% too narrow, by our tests.", "With spin–orbit coupling a gap in r²SCAN+rVV10 is usually too narrow, so it needn't be nearer the real one than the gap without."], "caution": "Some of these results are doubtful; see the notes after them.", "values": {"electronic_permittivity": 5.6, "refractive_index": 2.37, "principal_refractive_indices": [2.161, 2.326, 2.594], "birefringence": 0.434, "reflectance_below_the_gap": 0.165, "electronic_polarisability_Å3_per_formula_unit": 10.5, "electronic_permittivity_tensor": [[6.73, 0, 0], [0, 5.41, 0], [0, 0, 4.67]], "born_charges_e": [{"site": "Zr", "mean": 4.9, "tensor": [[6.34, 0, 0], [0, 5.58, 0], [0, 0, 2.77]]}, {"site": "N", "mean": -3.9, "tensor": [[-4.67, 0, 0], [0, -5.26, 0], [0, 0, -1.77]]}, {"site": "I", "mean": -0.99, "tensor": [[-1.67, 0, 0], [0, -0.31, 0], [0, 0, -1.0]]}]}, "structure": {"origin_choice": 2, "cell": {"a": 3.746, "b": 4.1, "c": 9.475}, "sites": [["Zr", "2a", 0.25, 0.25, 0.0902], ["N", "2b", 0.25, 0.75, 0.0246], ["I", "2b", 0.25, 0.75, 0.6668]], "relaxed_in": "r²SCAN+rVV10", "starting_structure": "a calculated one from the Materials Project"}, "ground_state": {"method": "r²SCAN+rVV10", "program": "dft", "energy_above_hull_meV_per_atom": 0, "magnetic_order": "none"}, "notes_on_the_results": {"notes": ["Those differ slightly, which adds to the error of any difference between the runs, and can by itself fail a check.", "The field's k-mesh was a little too coarse. So HSE06's response is corrected by two thirds of the change that r²SCAN shows from that mesh to a converged one, since HSE06's electronic permittivity changed by about that share in our tests. Uncorrected, the mean electronic permittivity is 5.46.", "Light that passes straight through the layers has indices of 2.326 and 2.594, which differ by 0.269."]}, "run_times": {"this_property": ["HSE06 single point (6 atoms, 32 k-points): 8 s on 16 vCPUs (AMD EPYC).", "HSE06 DFPT permittivity and Born charges with their ground state (6 atoms, 32 k-points): 5.1 min on 16 vCPUs (AMD EPYC).", "r²SCAN DFPT permittivity and Born charges with their ground state (6 atoms, 32 k-points): 54 s on 4 vCPUs (AMD EPYC).", "r²SCAN DFPT permittivity and Born charges with their ground state (6 atoms, 100 k-points, further k-points of its own for the field's response): 67 s on 4 vCPUs (AMD EPYC).", "Together these used 92 vCPU-minutes."]}}